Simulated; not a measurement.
{"formula": "Rb2Ag2PaSe4", "space_group": "C2/m", "property": "band gap", "method": {"name": "HSE06, without phonons or spin–orbit coupling", "program": "dft", "known_error": "We have no test on such magnets, and in our tests on four magnetic dioxides of actinides HSE06 missed the measured gap by 0.3 eV on average."}, "notes": ["Whether the gap is direct is judged in the zone of the magnetic cell, which is twice as large as the crystal's primitive cell and folds its bands.", "Spin–orbit coupling, which is left out, splits a partly filled f shell, and may change this gap markedly.", "The remaining notes are on the crystal's structure and ground state.", "Few compounds of Pa have been made, so a missing competing phase is likelier than usual.", "A partly filled 5f shell has several states in r²SCAN, and a calculation can end in one that is up to 0.1 eV per atom above the lowest, with another gap and another ranking of the magnetic orders.", "r²SCAN puts the filled 5f levels of protactinium too high and the empty ones too low, so the real gap may be much wider than r²SCAN's.", "r²SCAN+rVV10 can choose the wrong magnetic order, or give one to a crystal that really has none."], "caution": "The crystal's structure or ground state is in some doubt; see the notes after the results.", "values": {"band_gap_eV": 2.0, "gap_type": "direct", "least_direct_gap_eV": 2.0, "band_gap_with_spin_orbit_eV": null}, "structure": {"cell": {"a": 15.514, "b": 4.277, "c": 8.108, "beta": 109.8}, "sites": [["Rb", "4i", 0.1353, 0, 0.5709], ["Ag", "4i", 0.3167, 0, 0.0145], ["Pa", "2a", 0, 0, 0], ["Se", "4i", 0.1934, 0, 0.1942], ["Se", "4i", 0.488, 0, 0.2355]], "relaxed_in": "r²SCAN+rVV10", "starting_structure": "a calculated one from the Alexandria database"}, "ground_state": {"method": "r²SCAN+rVV10", "program": "dft", "energy_above_hull_meV_per_atom": 0, "band_gap_eV": 0.79, "band_gap_with_spin_orbit_eV": 0.66, "magnetic_order": "antiferromagnetic"}, "notes_on_the_results": {"notes": ["HSE06 with spin–orbit coupling isn't set up here for magnets. The change that the coupling makes in r²SCAN+rVV10 would leave a gap of 1.87 eV, but what it does to this partly filled shell there needn't hold in HSE06.", "The remaining notes are on the crystal's structure and ground state.", "The ground state's moments on protactinium are the spins alone, without the orbital moments that spin–orbit coupling brings. The real moments on protactinium, and their order, may be quite different, or they may vanish.", "The ground state's band edges weren't searched for again with spin–orbit coupling, so its gap with that may be too wide."]}, "run_times": {"this_property": ["HSE06 single point with band energies, 2 runs (18 atoms, 18 k-points, bands at 7 k-points, spin-polarised): 5.9 to 6.7 min each on 32 vCPUs (AMD EPYC).", "PBEsol+U single point, 2 runs (18 atoms, 8 k-points, spin-polarised): 12 s to 4.1 min each on 4 vCPUs (AMD EPYC).", "PBEsol+U search for the lowest filling of the orbitals (18 atoms, 8 k-points, spin-polarised, light settings): 4.2 min on 4 vCPUs (Intel Xeon).", "Together these used 7.3 vCPU-hours."]}}